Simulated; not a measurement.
{"material": "amorphous SiO₂/largely crystalline HfO₂ with an oxide layer of 50% B and 50% Sc, at 10.9×10¹⁴ cations/cm²", "family": "thinner and thicker dipole layers between amorphous silica and largely crystalline hafnia", "design": {"dopant": "Sc", "codopant": "B", "share": 50, "cations": 12}, "added_cations_1e14_per_cm2": {"B": 5.44, "Sc": 5.44}, "method": "Learned potentials made this structure. NEP89 quenched the two films, and PET-MAD relaxed them, and then, with every mass set to 25 u, melted the middle of the stack at 5000 K, held it at 3200 K for 4.5 ps, cooled it to 1400 K in 9 ps and then to 100 K, and relaxed it. r²SCAN at 500 eV (PAW, Γ point, dipole correction) then relaxed it for up to 12 steps, towards 0.12 eV/Å. Atoms tagged 0 stayed where the potentials put them, and those tagged 2 moved as one body. The undoped stacks' and crystalline oxides' values were calculated beforehand in the DFT code, with the same PAW files. A threshold shift is the vacuum step of a blank, which is the same stack with a layer of HfO₂, less this stack's. The blank's layer has as many cations as this one. What HSE06 adds to the blank is taken from a blank with eight. No cell was tested for whether bonds still join the silica to the hafnia.", "check_against_measurements": "At this dose the method failed its check. With La, Al and Y, mean shifts from the blank were 0.37 V off, where predicting no shift gives 0.29, though the three came out in the measured order. From the stack with no layer, which wasn't the check's zero, they were 0.20 V off. The measured values were interpolated or scaled from other doses, and the other elements and quantities are unchecked at this one. No measured shift was compared for B. Measured with Sc alone, in other stacks: −0.05 V for a whole film of its oxide, with fixed charge taken out (Adachi et al., ECS Transactions 11(4), 157, 2007).", "limits": "There is no silicon channel, gate metal or fixed charge, and the layer was put at the interface by hand. The potentials have no explicit long-range electrostatics. PET-MAD's energies favour large dipoles more than r²SCAN's do, so it probably exaggerates differences between layers. The slab's free faces can set its gap. The melt's height is fixed by an assumed volume for each oxide, which the added thickness mostly repeats.", "note": "This is one small glass. Its step scatters from glass to glass by 0.6 to 1.2 V, depending on the layer, so only the mean of many is a prediction. A state's shares are as the DFT code divides it among the atoms, and another division would give other shares.", "zero_of_the_shifts": "The blank only adds HfO₂ to HfO₂, which should shift nothing, yet its vacuum step lies 0.41 ± 0.05 V from that of the stack with no layer, for an unknown cause. So the zero of these shifts is unsure by about that much, and those from the blank were mostly more negative than the measured ones. This layer's mean shift is negative from the blank and positive from the stack with no layer, so the calculation doesn't show which way it moves a threshold.", "threshold_shift_of_all_cells_V": {"mean": -0.246, "standard_error": 0.081, "cells": 127, "mean_from_the_stack_with_no_layer": 0.161}, "r2SCAN": {"vacuum_step_hafnia_less_silica_eV": -0.683, "slab_gap_eV": 3.912, "highest_filled_state_shares": {"Si": 0.01, "O": 0.94, "Hf": 0.02, "Sc": 0.03, "B": 0.0}, "lowest_empty_state_shares": {"Si": 0.01, "O": 0.42, "Hf": 0.52, "Sc": 0.05, "B": 0.0}, "threshold_shift_V": -0.022, "largest_force_left_eV_per_angstrom": 0.626, "dopants": {"B": {"effective_coordination_number": 3.25, "oxygen_bond_angstrom": 1.407, "share_of_its_oxygens_on_Si": 0.35, "share_of_its_oxygens_on_Hf": 0.6}, "Sc": {"effective_coordination_number": 4.24, "oxygen_bond_angstrom": 2.044, "share_of_its_oxygens_on_Si": 0.35, "share_of_its_oxygens_on_Hf": 0.55}}, "Si_O_Si_bridges": 41, "oxygens_on_one_Si": 14, "O_O_bonds": 0}, "structure_from_the_learned_potentials": {"cell_angstrom": [10.5, 10.5, 29.0], "elements": "Si Si O O Si O Si O O O O O Si O O O Si O O O O Si O O Si O O O O O Si O O O O O O Si O O Si O O O Si O O O O O O Si O Si O O O Si O Si Si O Si Si Si Si Si O Si O Si O O O O Hf O Hf O O Hf O O Hf Hf Hf O Hf Hf O Hf O O O O O O O O Hf Hf O O O Hf Hf O Hf O O O O O Hf O O Hf Hf O O O Hf O O O O O Hf O O O Hf Hf O O O O Hf Hf Hf O O O O Sc O O O Sc B O Sc O O B O B B O Sc O Sc B B O O O Sc O O O O O O", "tags": "111011001010100101001111001110011000111011100111001000000111101000000110222122221111121121111222212122212212221121122211112111211122212211212121111111111111111111111111111111", "positions_angstrom": [[9.194, 7.107, 11.388], [8.245, 2.546, 10.515], [9.52, 7.485, 9.812], [8.092, 8.083, 7.479], [0.223, 3.01, 8.81], [7.05, 10.156, 16.546], [3.524, 4.917, 7.505], [3.116, 3.634, 6.56], [1.983, 1.548, 11.021], [4.098, 6.416, 5.013], [4.993, 5.684, 12.908], [0.769, 2.7, 5.584], [2.467, 7.795, 10.924], [2.774, 8.664, 5.983], [2.64, 6.227, 7.146], [9.523, 0.047, 12.9], [5.498, 5.743, 5.645], [9.816, 2.539, 10.084], [1.29, 6.825, 5.057], [4.812, 10.078, 5.577], [3.783, 7.768, 9.987], [5.628, 7.154, 13.064], [10.292, 6.473, 12.394], [3.978, 0.128, 10.685], [6.309, 0.128, 5.771], [5.06, 5.32, 7.152], [7.288, 10.28, 12.983], [5.732, 9.206, 9.338], [3.336, 4.601, 9.085], [6.863, 2.955, 7.214], [2.055, 2.389, 6.54], [5.111, 1.559, 9.022], [4.527, 8.175, 13.87], [10.346, 6.828, 7.398], [1.585, 2.335, 8.098], [8.13, 5.674, 8.492], [1.745, 9.254, 10.859], [8.291, 1.084, 13.293], [0.761, 4.431, 9.351], [6.619, 6.899, 5.589], [2.478, 0.089, 11.469], [7.619, 1.476, 9.457], [8.641, 8.474, 12.006], [3.594, 10.123, 8.012], [2.75, 7.057, 5.752], [7.268, 3.841, 10.166], [8.032, 5.991, 11.232], [8.222, 1.489, 14.858], [6.418, 1.572, 5.012], [9.166, 7.465, 5.157], [8.127, 2.22, 12.122], [3.431, 10.082, 6.406], [10.021, 4.987, 5.647], [7.791, 7.989, 5.872], [2.642, 0.963, 6.042], [6.151, 4.342, 5.038], [6.517, 0.387, 7.356], [5.385, 7.804, 10.145], [1.657, 6.552, 10.304], [4.639, 10.423, 9.218], [2.068, 5.014, 10.108], [9.66, 3.036, 7.567], [7.307, 5.45, 9.887], [9.029, 7.041, 8.318], [10.364, 6.546, 5.787], [6.956, 3.012, 5.581], [6.589, 1.735, 8.242], [8.534, 3.008, 5.185], [9.867, 3.431, 5.992], [2.639, 4.282, 11.427], [7.799, 1.102, 16.421], [7.341, 9.453, 5.319], [5.936, 7.444, 23.982], [8.328, 9.193, 21.975], [3.128, 0.443, 23.929], [2.18, 2.428, 16.721], [5.607, 2.194, 22.171], [9.745, 0.44, 22.46], [5.935, 0.444, 23.982], [3.078, 9.195, 21.972], [7.974, 9.325, 19.826], [2.81, 10.484, 13.039], [1.735, 7.497, 19.884], [2.898, 2.177, 19.913], [4.875, 5.988, 17.014], [7.079, 9.193, 23.559], [9.354, 7.381, 20.356], [8.089, 2.269, 19.873], [4.494, 7.444, 22.455], [1.207, 7.539, 17.066], [2.892, 9.184, 19.949], [3.602, 5.473, 15.326], [0.71, 5.191, 19.012], [5.607, 5.693, 22.17], [3.078, 2.195, 21.973], [0.686, 0.44, 23.985], [3.078, 5.697, 21.973], [4.21, 0.483, 20.292], [8.376, 3.944, 23.934], [7.717, 5.854, 19.802], [1.831, 5.691, 23.56], [5.935, 3.945, 23.984], [0.356, 9.192, 22.172], [4.376, 2.604, 12.656], [7.08, 5.693, 23.56], [1.831, 2.191, 23.56], [10.078, 6.174, 14.844], [7.08, 2.192, 23.56], [0.686, 3.942, 23.988], [3.126, 3.943, 23.928], [4.389, 7.889, 16.49], [9.606, 9.161, 18.48], [8.328, 2.195, 21.976], [2.648, 5.477, 19.89], [1.598, 0.26, 19.805], [3.128, 7.444, 23.931], [9.743, 7.441, 22.46], [4.494, 3.944, 22.456], [4.413, 7.67, 20.258], [7.117, 3.943, 19.808], [9.72, 3.604, 20.114], [0.064, 7.158, 18.689], [0.356, 5.691, 22.173], [5.446, 4.105, 16.813], [6.899, 0.689, 19.37], [6.876, 7.623, 20.488], [0.355, 2.192, 22.175], [1.723, 5.928, 15.832], [4.041, 3.897, 20.305], [2.786, 7.503, 12.461], [0.687, 7.441, 23.985], [1.832, 9.19, 23.559], [9.743, 3.941, 22.461], [8.825, 6.147, 18.089], [8.377, 7.444, 23.935], [8.377, 0.442, 23.933], [1.333, 0.549, 16.824], [5.219, 0.272, 18.003], [4.495, 0.445, 22.457], [0.106, 0.485, 18.448], [5.606, 9.194, 22.169], [9.354, 0.534, 20.28], [8.328, 5.696, 21.975], [0.985, 2.583, 18.655], [3.661, 2.57, 10.877], [7.764, 3.989, 16.255], [2.998, 2.596, 14.926], [3.568, 9.606, 18.168], [2.818, 9.144, 16.347], [8.496, 9.636, 12.611], [5.84, 7.945, 11.656], [3.484, 4.494, 13.495], [1.477, 5.416, 13.775], [5.983, 6.371, 9.632], [0.532, 3.802, 19.54], [6.723, 6.805, 16.389], [0.241, 6.011, 13.632], [3.155, 7.962, 13.7], [6.888, 7.445, 14.0], [6.038, 8.508, 15.536], [1.237, 4.132, 16.427], [3.982, 1.15, 14.106], [5.723, 7.665, 19.563], [6.583, 3.453, 16.646], [3.708, 1.927, 18.039], [8.938, 1.41, 17.569], [4.391, 0.049, 15.866], [8.371, 5.837, 16.091], [1.604, 3.776, 20.511], [6.077, 8.918, 18.812], [2.28, 8.031, 14.717], [5.894, 6.377, 18.869], [6.512, 2.042, 16.872], [3.18, 5.661, 18.019]]}, "structure_after_r2SCAN": {"cell_angstrom": [10.5, 10.5, 29.0], "elements": "Si Si O O Si O Si O O O O O Si O O O Si O O O O Si O O Si O O O O O Si O O O O O O Si O O Si O O O Si O O O O O O Si O Si O O O Si O Si Si O Si Si Si Si Si O Si O Si O O O O Hf O Hf O O Hf O O Hf Hf Hf O Hf Hf O Hf O O O O O O O O Hf Hf O O O Hf Hf O Hf O O O O O Hf O O Hf Hf O O O Hf O O O O O Hf O O O Hf Hf O O O O Hf Hf Hf O O O O Sc O O O Sc B O Sc O O B O B B O Sc O Sc B B O O O Sc O O O O O O", "tags": "111011001010100101001111001110011000111011100111001000000111101000000110222122221111121121111222212122212212221121122211112111211122212211212121111111111111111111111111111111", "positions_angstrom": [[9.028, 7.33, 11.295], [8.231, 2.643, 10.454], [9.472, 7.622, 9.75], [8.092, 8.083, 7.479], [0.229, 3.034, 8.79], [6.844, 10.598, 16.302], [3.524, 4.917, 7.505], [3.116, 3.634, 6.56], [1.984, 1.594, 10.846], [4.098, 6.416, 5.013], [4.904, 5.671, 12.867], [0.769, 2.7, 5.584], [2.451, 7.856, 10.843], [2.774, 8.664, 5.983], [2.64, 6.227, 7.146], [9.412, 0.15, 12.793], [5.498, 5.743, 5.645], [9.815, 2.634, 10.076], [1.29, 6.825, 5.057], [4.812, 10.078, 5.577], [3.742, 7.821, 9.864], [5.623, 7.098, 13.021], [10.2, 6.848, 12.256], [3.982, 0.111, 10.677], [6.309, 0.128, 5.771], [5.06, 5.32, 7.152], [7.168, 10.496, 12.911], [5.747, 9.237, 9.328], [3.319, 4.618, 9.087], [6.863, 2.955, 7.214], [2.055, 2.389, 6.54], [5.108, 1.571, 9.001], [4.548, 8.164, 13.868], [10.346, 6.828, 7.398], [1.585, 2.335, 8.098], [8.13, 5.674, 8.492], [1.733, 9.31, 10.857], [8.24, 1.246, 13.2], [0.736, 4.506, 9.216], [6.619, 6.899, 5.589], [2.472, 0.172, 11.409], [7.634, 1.517, 9.443], [8.375, 8.705, 11.774], [3.594, 10.123, 8.012], [2.75, 7.057, 5.752], [7.212, 3.899, 10.116], [7.974, 6.108, 11.161], [8.252, 1.776, 14.706], [6.418, 1.572, 5.012], [9.166, 7.465, 5.157], [8.105, 2.375, 12.047], [3.431, 10.082, 6.406], [10.021, 4.987, 5.647], [7.791, 7.989, 5.872], [2.642, 0.963, 6.042], [6.151, 4.342, 5.038], [6.517, 0.387, 7.356], [5.337, 7.838, 10.104], [1.609, 6.634, 10.216], [4.636, 10.435, 9.217], [1.992, 5.092, 10.038], [9.66, 3.036, 7.567], [7.253, 5.503, 9.852], [9.029, 7.041, 8.318], [10.364, 6.546, 5.787], [6.956, 3.012, 5.581], [6.589, 1.735, 8.242], [8.534, 3.008, 5.185], [9.867, 3.431, 5.992], [2.479, 4.349, 11.371], [7.445, 1.568, 16.125], [7.341, 9.453, 5.319], [5.384, 8.043, 23.556], [7.777, 9.792, 21.549], [2.577, 1.042, 23.504], [1.678, 2.829, 16.294], [5.055, 2.793, 21.745], [9.194, 1.039, 22.034], [5.384, 1.043, 23.556], [2.527, 9.794, 21.547], [7.441, 9.905, 19.392], [2.75, 10.664, 12.994], [1.141, 8.035, 19.476], [2.321, 2.799, 19.508], [4.459, 6.4, 16.746], [6.528, 9.792, 23.134], [8.817, 7.964, 19.927], [7.559, 2.858, 19.429], [3.942, 8.043, 22.029], [0.743, 8.12, 16.694], [2.254, 9.706, 19.558], [3.294, 5.814, 15.1], [0.156, 5.754, 18.525], [5.055, 6.292, 21.744], [2.526, 2.794, 21.547], [0.135, 1.04, 23.56], [2.526, 6.296, 21.547], [3.674, 1.08, 19.845], [7.825, 4.544, 23.508], [7.186, 6.431, 19.398], [1.28, 6.29, 23.134], [5.384, 4.544, 23.558], [-0.195, 9.791, 21.746], [4.376, 2.689, 12.452], [6.529, 6.292, 23.134], [1.28, 2.79, 23.134], [9.891, 6.598, 14.67], [6.529, 2.792, 23.135], [0.134, 4.541, 23.562], [2.575, 4.543, 23.502], [3.794, 8.326, 16.397], [9.105, 9.743, 18.081], [7.776, 2.794, 21.55], [2.063, 6.062, 19.476], [1.042, 0.845, 19.48], [2.576, 8.043, 23.505], [9.192, 8.04, 22.034], [3.943, 4.544, 22.03], [3.855, 8.286, 19.851], [6.59, 4.522, 19.43], [9.179, 4.196, 19.677], [-0.556, 7.723, 18.228], [-0.196, 6.291, 21.748], [5.241, 4.594, 16.712], [6.331, 1.251, 19.027], [6.339, 8.249, 20.073], [-0.196, 2.791, 21.749], [1.41, 6.32, 15.682], [3.476, 4.493, 19.866], [2.91, 7.494, 12.334], [0.136, 8.04, 23.559], [1.281, 9.789, 23.133], [9.192, 4.54, 22.035], [8.25, 6.737, 17.668], [7.825, 8.043, 23.509], [7.826, 1.041, 23.507], [0.762, 1.01, 16.453], [4.579, 0.857, 17.83], [3.944, 1.044, 22.031], [-0.408, 1.064, 18.12], [5.054, 9.794, 21.744], [8.801, 1.091, 19.89], [7.776, 6.295, 21.549], [0.48, 3.121, 18.278], [3.615, 2.706, 10.735], [7.321, 4.514, 15.51], [2.726, 2.951, 14.603], [2.907, 10.207, 17.809], [2.21, 9.494, 16.036], [8.33, 9.812, 12.478], [5.726, 7.951, 11.632], [3.197, 4.745, 13.38], [1.236, 5.669, 13.62], [5.928, 6.408, 9.569], [-0.02, 4.392, 19.107], [6.175, 7.332, 16.1], [0.059, 6.344, 13.486], [3.165, 8.025, 13.579], [7.058, 7.156, 13.729], [5.46, 9.106, 15.66], [0.79, 4.503, 16.051], [3.857, 1.484, 13.951], [5.168, 8.24, 19.177], [6.247, 3.953, 16.089], [3.172, 2.496, 17.647], [8.387, 2.098, 17.388], [4.155, 0.418, 15.708], [7.838, 6.398, 15.421], [1.03, 4.393, 20.106], [5.496, 9.45, 18.335], [2.146, 8.251, 14.415], [5.318, 6.906, 18.586], [6.119, 2.526, 16.138], [2.591, 6.135, 17.577]]}, "run_times": ["melt and quench of 2 cells with the learned potential PET-MAD, 64 runs (174 atoms): 3,039 to 5,379 s each on 4 vCPUs (AMD EPYC).", "r²SCAN relaxation, 127 runs (174 atoms): 98 to 826 s each on 16 vCPUs (AMD EPYC, Intel Xeon).", "HSE06 single point, 4 runs (174 atoms): 584 to 919 s each on 16 vCPUs (AMD EPYC, Intel Xeon)."]}